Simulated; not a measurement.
{"formula": "CsCuSc2S4", "space_group": "Cmcm", "property": "effective masses", "method": {"name": "r²SCAN without spin–orbit coupling or phonons, as the bare bands' conductivity masses, averaged over each edge's carriers at 300 K", "program": "The DFT code and BoltzTraP2 26.3.1"}, "notes": ["A carrier's mass is the harmonic mean over directions.", "The distance to the next band is the least at one k-point, among the states within 0.1 eV of the edge.", "Coordinates of k are in the reciprocal axes of the conventional cell.", "The remaining notes are on the crystal's structure and ground state.", "r²SCAN puts Cu's and Ag's filled d levels too high, so such a compound's gap is typically 0.6 to 1.1 eV too narrow, and can close."], "caution": "Some of these results are doubtful; see the notes after them.", "values": {"electron_mass_mₑ": 1.1, "electron_masses_by_direction_mₑ": {"along a": 0.43, "along c": 3.1, "along b": 5.6}, "electron_density_of_states_mass_mₑ": 1.7, "effective_density_of_conduction_states_at_300_K_per_cm3": 5.7e+19, "conduction_bottom_at": "zone-boundary point k = (0, 1, 0)", "distance_to_the_next_conduction_band_eV": 0.0, "hole_mass_mₑ": 1.7, "hole_masses_by_direction_mₑ": {"along a": 1.0, "along c": 2.4, "along b": 3.1}, "hole_density_of_states_mass_mₑ": 3.1, "effective_density_of_valence_states_at_300_K_per_cm3": 1.3e+20, "valence_top_at": "near k = (0, 1, 0.44)", "distance_to_the_next_valence_band_eV": 0.0}, "structure": {"cell": {"a": 3.836, "b": 13.662, "c": 13.352}, "sites": [["Cs", "4c", 0, 0.1087, 0.25], ["Cu", "4c", 0, 0.8296, 0.25], ["Sc", "8f", 0, 0.3675, 0.0632], ["S", "4a", 0, 0, 0], ["S", "4c", 0, 0.4184, 0.25], ["S", "8f", 0, 0.2509, 0.5995]], "relaxed_in": "r²SCAN", "starting_structure": "a calculated one, made by putting other elements into a structure from the Materials Project or the Crystallography Open Database and relaxing it with the learned potential PET-OMat"}, "ground_state": {"method": "r²SCAN", "program": "dft", "energy_above_hull_meV_per_atom": 66, "magnetic_order": "none"}, "notes_on_the_results": {"notes": ["The gap of these bands, 1.10 eV, is well under HSE06's with spin–orbit coupling, 1.84, so their edges may be other states than the real ones, or have other shapes."], "on_the_method": {"known_error": "These bands' gap is far from HSE06's, which our tests don't cover, and a light band's mass can then be off by a factor of two or more."}}, "run_times": {"this_property": ["r²SCAN single point with band energies, 5 runs (16 atoms, 24 k-points): from 9 s (bands at 48 k-points) to 38 s (bands at 320 k-points) on 16 vCPUs (Intel Xeon), summing to 1.9 min.", "r²SCAN single point with band energies, 2 runs (16 atoms, 24 k-points): 11 s (bands at 1 k-point) and 18 s (bands at 19 k-points) on 4 vCPUs (Intel Xeon).", "BoltzTraP2, band interpolation and Boltzmann transport (16 atoms, 7 bands, 415 irreducible k-points): 32 s on 4 vCPUs (AMD EPYC).", "Together these used 35 vCPU-minutes."]}}